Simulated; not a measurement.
{"formula": "Ti3Fe2Ni", "space_group": "P4/mmm", "property": "Bader charges", "method": {"name": "r²SCAN, with Bader's analysis of the density", "program": "our DFT code", "known_error": "In our tests on over 100 crystals, our DFT code's and VASP's mean charges of an element differed by 0.01 e in the median, and by about 0.3 e at most, in perchlorates, where our DFT code's match a calculation with all the electrons."}, "notes": ["A Bader charge is not an oxidation state: in a salt it's usually smaller, and in an alloy it also counts how the atoms share the space.", "Our own script averages the atoms' charges, and gives any maximum of the density on a bond between two like atoms of a non-metal or metalloid to those atoms.", "Electrons between the atoms, as in an electride, count as an atom's unless the density has a maximum there.", "The remaining notes are on the crystal's structure and ground state.", "r²SCAN puts the magnetic metals Cr, Fe and Co too low in energy beside many of their compounds, so one that has been made can seem unstable, most of all where that element is among its competing phases.", "r²SCAN can give a metal moments that are too large, or that the real one lacks, and can choose the wrong order."], "values": {"mean_charges_e": {"Ti": 1.27, "Fe": -1.26, "Ni": -1.29}, "mean_basin_volumes_Å3": {"Ti": 10.0, "Fe": 16.5, "Ni": 16.7}}, "structure": {"cell": {"a": 2.994, "c": 8.898}, "sites": [["Ti", "1a", 0, 0, 0], ["Ti", "2g", 0, 0, 0.3291], ["Fe", "2h", 0.5, 0.5, 0.1705], ["Ni", "1d", 0.5, 0.5, 0.5]], "relaxed_in": "r²SCAN", "starting_structure": "a calculated one from the Alexandria database"}, "ground_state": {"method": "r²SCAN", "program": "our DFT code", "energy_above_hull_meV_per_atom": 15, "magnetic_order": "ferrimagnetic"}, "run_times": {"this_property": ["Our DFT code, r²SCAN single point with Bader charges (6 atoms, 1,152 k-points, spin-polarised): 71 s on 4 vCPUs (AMD EPYC)."]}}